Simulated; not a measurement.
{"formula": "W5SiB2", "space_group": "I4/mcm", "property": "orbital make-up of the electronic states", "method": {"name": "r²SCAN, with Löwdin's projections of the states", "program": "our DFT code", "known_error": "In our tests on 61 crystals, our DFT code and VASP agreed within 0.05 eV on a centre and 1 point on a share nine times in ten, but another choice of orbitals often changes a share by 10 to 60% of itself, and typically moves a centre by 0.1 eV, or by 0.3 for an early metal's d and 0.7 for a metal's p."}, "notes": ["Our DFT code projects the states on free atoms' orbitals, made orthogonal by Löwdin's method, and our own script averages over energy, so counts and shares are approximate.", "A shell's centre is the mean energy of the middle 80% of its filled states, over all its element's atoms, and its marks are the means around their 10% and 90% points. Its count includes its share of the bonds, so a formally empty shell has one too.", "Energies are from the Fermi level, and states are counted down to −17 eV. A shell may have gaps between its marks, so its centre is a mean and needn't be a level. Weight in a distant band can pull a mark far out, and the centre too.", "Densities of states are of both spins, and are converged to about 5%, except beside narrow peaks and in dips. Those at the Fermi level are averaged over about 0.1 eV, so beside a steep edge they take in its tail.", "The rest of the states lies in shells that aren't named, such as most elements' outer s, or in no orbital, as between the atoms. Most metals' empty p shells aren't projected on, so their neighbours' counts and shares take in part of that weight.", "These states are calculated without spin–orbit coupling, which would split W 5d."], "structure": {"cell": {"a": 6.052, "c": 11.012}, "sites": [["W", "4c", 0, 0, 0], ["W", "16l", 0.1617, 0.6617, 0.1405], ["Si", "4a", 0, 0, 0.25], ["B", "8h", 0.3741, 0.8741, 0]], "relaxed_in": "r²SCAN", "starting_structure": "a calculated one from the Alexandria database"}, "values": {"filled_shells": {"W 5d": {"electrons_per_atom": 5.0, "centre_eV": -3.86, "lower_mark_eV": -7.6, "upper_mark_eV": -1.0}, "Si 3p": {"electrons_per_atom": 2.9, "centre_eV": -5.22, "lower_mark_eV": -7.7, "upper_mark_eV": -3.0}, "B 2p": {"electrons_per_atom": 2.6, "centre_eV": -5.14, "lower_mark_eV": -8.5, "upper_mark_eV": -2.4}}, "states_at_the_fermi_level_per_eV_per_atom": 0.48, "mean_states_per_eV_per_atom_in_ranges_from_the_fermi_level": {"−1.5 to 0 eV": 0.35, "−0.3 to 0 eV": 0.5, "0 to 0.3 eV": 0.46, "0 to 1.5 eV": 0.59}, "shares_at_the_fermi_level_percent": {"W 5d": 87, "B 2p": 6, "Si 3p": 2, "the rest": 6}, "states_at_the_fermi_level_per_eV_per_atom_of_its_element": {"W 5d": 0.66, "Si 3p": 0.08, "B 2p": 0.11}}, "ground_state": {"method": "r²SCAN", "program": "our DFT code", "energy_above_hull_meV_per_atom": 0, "magnetic_order": "none"}, "notes_on_the_results": {"notes": ["Within 1.5 eV of the Fermi level the density of states, per eV and atom and averaged over about 0.1 eV, is highest (0.75) at the upper end of that range. Within 1.5 eV of the Fermi level it is lowest (0.15) at the lower end of that range."]}, "run_times": {"this_property": ["Our DFT code, r²SCAN single point with density of states (16 atoms, 7×7×7 k-mesh, 13×13×13 k-mesh for the density of states): 21 s on 16 vCPUs (AMD EPYC)."]}}